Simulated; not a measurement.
{"formula": "AgMn2Cl6", "space_group": "P-31m", "property": "Bader charges", "method": {"name": "r²SCAN+U (U = 1.7 eV on Mn), with Bader's analysis of the density", "program": "our DFT code", "known_error": "In our tests on over 100 crystals, our DFT code's and VASP's mean charges of an element differed by 0.01 e in the median, and by about 0.3 e at most, in perchlorates, where our DFT code's match a calculation with all the electrons."}, "notes": ["A Bader charge is not an oxidation state: in a salt it's usually smaller, and in an alloy it also counts how the atoms share the space.", "Our own script averages the atoms' charges, and gives any maximum of the density on a bond between two like atoms of a non-metal or metalloid to those atoms.", "Electrons between the atoms, as in an electride, count as an atom's unless the density has a maximum there.", "The remaining notes are on the crystal's structure and ground state.", "r²SCAN+U can choose the wrong magnetic order, or give one to a crystal that really has none."], "caution": "The crystal's structure or ground state is in some doubt; see the notes after the results.", "structure": {"cell": {"a": 6.326, "c": 5.848}, "sites": [["Ag", "1a", 0, 0, 0], ["Mn", "2d", "1/3", "2/3", 0.5], ["Cl", "6k", 0.3464, 0, 0.2609]], "relaxed_in": "r²SCAN+U (U = 1.7 eV on Mn)", "starting_structure": "a calculated one from the Alexandria database"}, "values": {"mean_charges_e": {"Ag": 0.79, "Mn": 1.5, "Cl": -0.63}, "mean_basin_volumes_Å3": {"Ag": 18.0, "Mn": 10.7, "Cl": 27.2}}, "ground_state": {"method": "r²SCAN+U", "program": "our DFT code", "energy_above_hull_meV_per_atom": 13, "magnetic_order": "ferromagnetic"}, "notes_on_the_results": {"notes": ["The remaining notes are on the crystal's structure and ground state.", "The Mn ions lie on a symmetry axis and, by a rough count from the net moment, may have their d level partly filled. Uniform strains that split it led to no clearly lower state, but no run started from a Jahn–Teller distortion that alternates from ion to ion. So r²SCAN+U could have missed a gap that needs such a distortion, or an order of the orbitals or charges.", "The crystal comes out as a metal with its U, which suits insulators: a U favours moments, and an order of charges or orbitals that would open a gap can be missed."]}, "run_times": {"this_property": ["Our DFT code, r²SCAN+U single point with Bader charges (9 atoms, 576 k-points, spin-polarised): 34 s on 16 vCPUs (Intel Xeon)."]}}